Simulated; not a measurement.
{"formula": "AsS2", "space_group": "P2_1", "property": "core-level shift in X-ray photoemission", "of": {"line": "S 2p", "reference": "2H-TaS₂, in space group 194"}, "method": {"name": "r²SCAN without spin–orbit coupling, with a core electron taken out of one atom in a supercell of 48 atoms, and the valence electrons relaxed (ΔSCF). Our own script subtracts the reference crystal's result", "program": "VASP 6.6.1, with our DFT code and pydefect 0.10.1 for a charged supercell's images", "known_error": "In our tests on 31 lines of mostly covalent crystals with a gap and no oxygen or halogen, it missed the measured shifts by 0.3 eV on average, usually too high, and by about 0.9 in diamond, AlN and ZnS, while in ionic oxides most shifts were about 1 eV too high."}, "notes": ["The hole leaves the supercell charged. The screening part includes a correction of +0.26 eV for its periodic images, with the electrons' permittivity of 6.7 to 8.1 that our DFT code gives in r²SCAN.", "Counted from the valence band's top, as the known error's measurements of such crystals are too, a shift tells as much of that top as of the atom's charge. Counted from the Fermi level, as most spectra are, the line would lie higher by up to that top's real distance from the conduction band. The top is r²SCAN's, whose error differs between kinds of state, so a small shift between two crystals with unlike tops may be the functional's.", "The sites of S are numbered as the structure lists them, and a value without a site is the mean over its atoms.", "A positive shift is a higher binding energy than the reference's. The initial-state part is from the level's depth in the ground state, and the screening part is positive where the hole is screened less well than in the reference. Satellites, vibrations and surfaces are left out.", "The level's depth is from the crystal's own cell, and the screening part from two runs of the supercell with the same settings, with the hole and without. There the hole's atom is a species of its own, and the others may have softer PAW files.", "The reference was calculated at its measured structure.", "The remaining notes are on the crystal's structure and ground state.", "The gap in r²SCAN+rVV10 is typically 20 to 30% too narrow, by our tests."], "caution": "The crystal's structure or ground state is in some doubt; see the notes after the results.", "values": {"binding_energy_from_the_valence_band_top_eV": 161.64, "binding_energy_shift_eV": 0.83, "initial_state_part_eV": 0.42, "screening_part_eV": 0.41, "binding_energy_from_the_valence_band_top_by_site_eV": {"S1": 161.36, "S2": 161.29, "S3": 162.01, "S4": 161.91, "S5": 161.32, "S6": 161.33, "S7": 161.88, "S8": 162.0}, "binding_energy_shift_by_site_eV": {"S1": 0.55, "S2": 0.48, "S3": 1.2, "S4": 1.09, "S5": 0.51, "S6": 0.52, "S7": 1.07, "S8": 1.19}, "initial_state_part_by_site_eV": {"S1": 0.18, "S2": 0.14, "S3": 0.72, "S4": 0.64, "S5": 0.13, "S6": 0.16, "S7": 0.59, "S8": 0.76}, "screening_part_by_site_eV": {"S1": 0.37, "S2": 0.34, "S3": 0.48, "S4": 0.45, "S5": 0.38, "S6": 0.36, "S7": 0.48, "S8": 0.43}, "counted_from": "the valence band's top", "reference_counted_from": "the Fermi level"}, "structure": {"cell": {"a": 7.154, "b": 10.007, "c": 7.923, "beta": 106.17}, "sites": [["As", "2a", 0.0354, 0, 0.3759], ["As", "2a", 0.1107, 0.5092, 0.1562], ["As", "2a", 0.2676, 0.2839, 0.9375], ["As", "2a", 0.4055, 0.2906, 0.4684], ["S", "2a", 0.051, 0.2848, 0.6595], ["S", "2a", 0.0532, 0.2877, 0.1117], ["S", "2a", 0.237, 0.9742, 0.6591], ["S", "2a", 0.2692, 0.0007, 0.2194], ["S", "2a", 0.3186, 0.5055, 0.9783], ["S", "2a", 0.3191, 0.5065, 0.4359], ["S", "2a", 0.3616, 0.7884, 0.6858], ["S", "2a", 0.3956, 0.8155, 0.2457]], "relaxed_in": "r²SCAN+rVV10", "starting_structure": "a calculated one from the Materials Project"}, "ground_state": {"method": "r²SCAN+rVV10", "program": "our DFT code", "energy_above_hull_meV_per_atom": 19, "magnetic_order": "none"}, "notes_on_the_results": {"notes": ["The remaining notes are on the crystal's structure and ground state.", "Only estimates put some other structures of this formula higher, so one may still be lower. They rest partly on a stored DFT result in ABINIT's r²SCAN, shifted by a fit to the scale of our DFT code's r²SCAN+rVV10, and partly on a structure that a learned potential relaxed, and DFT didn't."]}, "run_times": {"this_property": ["Our DFT code, r²SCAN DFPT permittivity and Born charges with their ground state (24 atoms, 40 k-points, 192-point k-mesh for the field's response in a reduced basis): 9.3 min on 16 vCPUs (AMD EPYC).", "pydefect, image-charge correction: 2 s on 4 vCPUs (Intel Xeon).", "Its runs, timed or not, include those on its reference."]}}